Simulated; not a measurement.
{"formula": "Sc6Se5S", "space_group": "C2/m", "property": "Bader charges", "method": {"name": "r²SCAN, with Bader's analysis of the density", "program": "our DFT code", "known_error": "In our tests on over 100 crystals, our DFT code's and VASP's mean charges of an element differed by 0.01 e in the median, and by about 0.3 e at most, in perchlorates, where our DFT code's match a calculation with all the electrons."}, "notes": ["A Bader charge is not an oxidation state: in a salt it's usually smaller, and in an alloy it also counts how the atoms share the space.", "Our own script averages the atoms' charges, and gives any maximum of the density on a bond between two like atoms of a non-metal or metalloid to those atoms.", "Electrons between the atoms, as in an electride, count as an atom's unless the density has a maximum there."], "structure": {"cell": {"a": 6.66, "b": 11.541, "c": 6.645, "beta": 109.28}, "sites": [["Sc", "4i", 0.2768, 0, 0.7315], ["Sc", "8j", 0.2259, 0.3499, 0.729], ["Se", "2a", 0, 0, 0], ["Se", "4g", 0, 0.3277, 0], ["Se", "4h", 0, 0.166, 0.5], ["S", "2d", 0, 0.5, 0.5]], "relaxed_in": "r²SCAN", "starting_structure": "a calculated one from the Alexandria database"}, "values": {"mean_charges_e": {"Sc": 1.57, "Se": -1.47, "S": -2.11}, "mean_basin_volumes_Å3": {"Sc": 11.5, "Se": 29.4, "S": 25.1}}, "ground_state": {"method": "r²SCAN", "program": "our DFT code", "energy_above_hull_meV_per_atom": 14, "magnetic_order": "none"}, "run_times": {"this_property": ["Our DFT code, r²SCAN single point with Bader charges (12 atoms, 420 k-points): 17 s on 16 vCPUs (AMD EPYC)."]}}